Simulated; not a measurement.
{"formula": "K2NbBr6", "space_group": "I4/mmm", "property": "magnetic ground state among collinear orders", "method": {"name": "r²SCAN+rVV10", "program": "dft", "known_error": "On insulators without a U in our tests, it told rightly whether a magnet has a net moment or is an antiferromagnet in 124 of 135, missed measured ordered moments by 0.4 μB on average, and gave an order to 9 of 22 that really have none. Its competing phases and elements may have used any of our builds. Put on one zero, their energies agreed within 0.13 meV per atom in nine of ten, but about one magnetic run in fifty ended in another state."}, "notes": ["The moments are spins alone, and a site's is that within a sphere whose radius is about 0.4 of its atom's shortest bond. That holds only a third to three quarters of a 4d or 5d ion's spin.", "Without a U, the gap in r²SCAN+rVV10 of a compound with moments on an open d shell can be several times too narrow."], "caution": "Some of these results are doubtful; see the notes after them.", "values": {"magnetic_order": "ferromagnetic", "kind_of_order_is_decided_in_this_method": false, "net_moment_μB_per_formula_unit": 1.0, "magnetisation_T": 0.041, "site_moments_μB": {"Nb": 0.68}, "list_of_orders_from_another_structure_or_filling": [{"order": "spins opposed in 2/3 of the Nb–Nb pairs at 7.32 Å", "energy_meV_per_magnetic_atom": -10.4}, {"order": "parallel spins", "energy_meV_per_magnetic_atom": 0}, {"order": "spins opposed in half of the Nb–Nb pairs at 7.32 Å", "energy_meV_per_magnetic_atom": 10.8}, {"order": "no moments", "energy_meV_per_magnetic_atom": 223}]}, "structure": {"cell": {"a": 7.614, "c": 9.696}, "sites": [["K", "4d", 0, 0.5, 0.25], ["Nb", "2a", 0, 0, 0], ["Br", "4e", 0, 0, 0.2598], ["Br", "8h", 0.2416, 0.2416, 0]], "relaxed_in": "r²SCAN+rVV10", "starting_structure": "a calculated one from the Alexandria database"}, "ground_state": {"method": "r²SCAN+rVV10", "program": "dft", "energy_above_hull_meV_per_atom": 12}, "notes_on_the_results": {"notes": ["By their coarse meshes of k-points, the list's energies can be several meV off.", "The runs in the list of orders had another structure, spin state or filling of the orbitals than the ground state, so their energies don't measure the coupling of its spins.", "The crystal's relaxation began in space group Fm-3m with 9 atoms in the primitive cell, and didn't keep that symmetry.", "The crystal lies 12 meV per atom above another structure of this formula, one built by analogy with a form of K₂NbCl₆, in space group P4/mnc.", "The magnetic order is undecided, since the lowest states are too close to rank with confidence. One of them has opposed spins and no net moment, and the values are for another.", "This is the lowest state found from eight collinear starts. The list's distances and energies, per Nb, are from rougher runs with fewer k-points, on the structure to which parallel spins first relaxed. With the two compared states relaxed and with the full k-points, the best other state lies 0.4 meV per Nb higher. The gap depends on the order: in r²SCAN+rVV10 and on the same k-points, another state, with opposed spins and no net moment, has a gap that is 0.16 eV wider.", "Parallel spins gain 77 meV per Nb on leaving the crystal's symmetry, under which the electrons share a degenerate level's orbitals equally. That comes from filling some of those orbitals rather than others, together with the distortion, and mostly from the filling if the atoms hardly move."]}}